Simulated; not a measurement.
{"material": "amorphous Ge₅₁Ti₄₉ oxide", "nominal_atomic_percent": {"Ge": 17.0, "O": 66.67, "Ti": 16.33}, "how_its_cells_were_made": "The learned potential PET-MAD-S 1.6 cooled 6 melts of about 100 atoms (starting temperature 3100 to 3500 K) at 68 to 77 K/ps, with its pressure corrected to DFT's, to 45% of their starting temperature, and then to 300 K in a few ps. VASP, in r²SCAN+rVV10 without spin, then relaxed each glass's atoms and volume at 0 K. Springs kept the hot anions from pairing. So fast a quench leaves more disorder than a real glass has, and the composition may really crystallise or unmix.", "cell": "Number 3 of 6. One cell's values scatter about the glass's.", "atoms_in_the_cell": {"Ge": 17, "O": 68, "Ti": 17}, "structure": {"method": "A learned potential's quench, last relaxed in r²SCAN+rVV10 by our DFT code.", "cubic_cell_side_angstrom": 11.045, "positions_angstrom": {"Ge": [[1.4, 10.17, 7.24], [3.91, 0.14, 8.94], [0.03, 1.04, 2.62], [9.52, 2.46, 5.01], [6.48, 6.31, 6.99], [4.11, 4.88, 0.44], [6.78, 1.47, 8.95], [8.72, 5.45, 1.22], [4.92, 1.35, 3.66], [9.69, 9.39, 3.2], [1.45, 6.6, 0.8], [2.43, 5.24, 4.32], [11.0, 0.74, 10.6], [8.26, 5.28, 5.18], [2.37, 10.63, 4.3], [3.33, 3.26, 9.1], [4.17, 8.78, 10.93]], "O": [[6.98, 3.12, 8.59], [6.69, 9.32, 9.08], [8.9, 9.97, 6.17], [5.38, 4.98, 1.58], [2.83, 3.99, 5.4], [1.27, 10.85, 5.64], [1.23, 2.34, 1.85], [1.46, 11.03, 2.87], [5.09, 7.52, 7.15], [10.71, 2.44, 3.74], [2.24, 0.22, 8.32], [6.44, 0.53, 3.54], [8.01, 5.25, 6.95], [9.55, 3.91, 1.57], [1.62, 0.54, 11.03], [10.62, 1.6, 9.12], [3.04, 9.01, 4.18], [1.84, 8.49, 7.15], [5.47, 0.65, 8.14], [1.58, 7.25, 2.44], [4.33, 4.58, 9.75], [1.49, 6.52, 5.11], [10.76, 8.42, 4.17], [9.86, 0.05, 3.51], [5.59, 7.73, 10.95], [10.21, 9.04, 1.58], [5.34, 7.71, 2.74], [6.22, 10.17, 5.83], [3.73, 1.75, 9.98], [10.04, 10.3, 10.29], [8.96, 8.48, 9.17], [3.85, 2.71, 7.53], [3.22, 6.38, 0.68], [3.81, 6.02, 3.62], [1.6, 3.49, 9.12], [8.46, 1.14, 5.49], [7.47, 7.91, 6.88], [5.3, 4.95, 6.79], [0.88, 4.97, 0.53], [3.38, 8.99, 1.4], [7.74, 4.65, 10.91], [10.43, 7.25, 7.2], [4.39, 10.44, 10.46], [10.18, 1.11, 1.08], [0.35, 4.6, 6.93], [4.12, 1.3, 2.09], [7.86, 9.19, 0.31], [9.77, 5.99, 4.78], [0.57, 7.62, 10.73], [3.13, 3.48, 0.78], [10.74, 10.17, 7.71], [6.89, 6.28, 8.89], [8.76, 6.88, 0.03], [7.63, 5.9, 2.51], [8.33, 3.65, 4.62], [8.16, 0.5, 8.25], [10.2, 6.32, 2.07], [1.04, 4.83, 3.33], [10.3, 2.22, 6.63], [3.71, 0.62, 4.72], [4.15, 9.64, 7.83], [3.15, 8.04, 9.71], [8.02, 9.19, 3.66], [2.5, 6.13, 7.78], [9.72, 4.26, 9.05], [7.15, 0.84, 10.54], [5.24, 2.85, 4.54], [6.7, 6.08, 4.92]], "Ti": [[5.89, 6.07, 3.02], [2.85, 1.7, 0.86], [7.93, 4.6, 9.16], [11.04, 3.32, 8.26], [5.93, 9.29, 7.35], [0.92, 6.27, 6.88], [7.19, 7.69, 10.15], [9.54, 0.46, 7.08], [9.22, 8.5, 7.35], [0.28, 3.94, 1.88], [10.0, 8.43, 10.99], [4.48, 3.57, 6.07], [11.01, 6.7, 3.63], [3.46, 7.89, 2.84], [3.34, 7.74, 7.97], [8.07, 10.36, 10.08], [7.53, 10.64, 4.67]]}}, "density": {"method": "The volume that VASP's r²SCAN+rVV10 gave after the learned potential's quench.", "known_error": "It was 4% from the measured density (root mean square) in 45 oxide glasses and dense films.", "g_per_cm3": 3.87}, "thermal_conductivity": {"method": "Calculated by the harmonic theory of Allen and Feldman, in r²SCAN+rVV10 without spin, by our plane-wave PAW DFT code. That relaxed the cell's atoms again at its volume, to 0.003 eV/Å, and found its force constants by perturbation theory, at 500 eV and Γ. They were interpolated to 4×4×4 wavevectors, with the long-ranged forces of the Born charges. A mode's diffusivity sums its couplings to the others by the heat flux, and we gave that sum's delta function a Gaussian's standard deviation of 1.1 meV, which is four spacings of the lower half of the modes. The modes have Bose–Einstein statistics, and the structure is frozen at every temperature. Anharmonicity, the long free paths of sound waves, any electrons' heat and a film's interfaces are left out.", "known_error": "It usually reads low, and it failed its check on films. For about 55 bulk oxide glasses at room temperature, it gave a median 0.8 of the measured value, and 0.65 to 1.1 for eight in ten. About a quarter of those were measured as diffusivities, which we multiplied by our own heat capacities. For 19 oxide and nitride films the median was 0.8 too, but that range was 0.5 to 1.6, and it predicted the changes between one laboratory's films no better than assuming none. In–Zn and In–Ga–Zn oxides read 0.45 to 0.75, and no oxide of Hf or Zr could be checked. Other temperatures are nearly unchecked, and the cold values can be much lower still, as Si₃N₄'s was at 100 K.", "at_300_k_w_per_m_k": 0.816, "along_x_y_and_z_at_300_k_w_per_m_k": [0.876, 0.833, 0.738], "by_temperature_w_per_m_k": {"100 K": 0.432, "150 K": 0.582, "200 K": 0.685, "250 K": 0.76, "300 K": 0.816, "400 K": 0.89, "500 K": 0.934, "600 K": 0.962}}, "dielectric_response": {"method": "Perturbation theory in r²SCAN+rVV10 by our DFT code, on a shifted 2×2×2 mesh, with the ions' part from the harmonic modes at Γ. One soft mode can dominate that part in a cell.", "known_error": "These weren't themselves checked against measurements. In 356 oxide cells both constants were a median 2% above those of a method in VASP, whose static constant erred by about 25% against measured oxides. That one was 1.6 to 1.8 times too high for five of nine films with much La or Zr, and only 0.4 to 0.6 of the four highest measured constants, those of Nb₂O₅, SrTa₂O₆, LaLuO₃ and a bismuth borate.", "electronic_dielectric_constant": 3.8, "static_dielectric_constant": 12.5, "mean_born_charges_e": {"Ge": 3.87, "O": -2.1, "Ti": 4.53}}, "run_times": ["r²SCAN+rVV10 relaxation, perturbation theory with a field and Allen–Feldman sums in our DFT code (102 atoms): 623 s on 16 vCPUs (AMD EPYC)."]}